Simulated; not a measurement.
{"formula": "InP", "space_group": "F-43m", "property": "point defect", "of": {"defect": "Ti on In's site"}, "method": {"name": "r²SCAN+rVV10 supercell at one k-point, searched from several starting structures in PBEsol, corrected for its size, and set against HSE06's band edges, with the energies of the states that are stable or nearly so from a larger supercell of 128 atoms", "program": "VASP 6.6.1, with our DFT code for the band edges and the permittivity, and pydefect 0.10.1 for the correction", "known_error": "Twenty-nine levels of Ti to Cu, nearly all in tetrahedral semiconductors, were 0.2 eV from measured ones on average, but both in gaps of over 3.5 eV were 0.8 too high; formation energies were 0.5 eV off for Schottky and Frenkel pairs, nearly all in halides, and a like calculation of neutral oxygen vacancies was 0.8 eV off; those tests had no larger supercell. This method failed a later check on 3d metals on a host atom's site, though it would have passed without the cases in Ge. It missed 8 of 35 measured levels, and we allowed at most a fifth. With each missed one put at a band edge, it was off by 19% of the gap on average, and a guess of mid-gap by 23%. That leaves out 10 more, which it hadn't been run for. Of the 19 in hosts other than Ge it missed 1, and was off by 10%, against that guess's 24%."}, "notes": ["Charges from +1 to −3 were calculated, in a supercell of 54 atoms whose images lie 12.5 Å apart. There, at one mean-value k-point, away from Γ, VASP relaxed 21 defect structures with PBEsol, and then, with r²SCAN+rVV10, the best at each charge that the defect held. A relaxation stops, often at its first step in the second functional, once it is predicted to gain under 4 meV more in the first or 8 meV in the second, and that gain is counted. One that runs out of steps may have up to 50 meV left. The size correction (after Kumagai and Oba) uses a static permittivity of 12.5.", "Where Ti has a partly filled d or f shell, its levels are less sure, since r²SCAN misplaces such a shell.", "Only the nearest neighbours are listed, so longer bonds may be left out."], "caution": "Some of these results are doubtful; see the notes after them.", "values": {"host_band_gap_eV": 1.42, "stable_charges": [1, 0], "transition_levels": [{"charges": "+1/0", "above_valence_band_eV": 0.88, "below_conduction_band_eV": 0.53}], "formation_energy_with_fermi_level_at_valence_band_top_eV": {"+1": 1.01, "0": 1.89, "-1": 3.38}, "formation_energy_with_fermi_level_in_mid_gap_eV": 1.71, "growth_for_these_energies": {"favours_the_defect": "most", "chemical_potentials_from_elements_at_0_K_eV": {"Ti": -2.58, "In": -0.62}, "in_equilibrium_with": ["solid TiP from the Materials Project"]}, "unpaired_electrons": {"+1": 0, "0": 1}, "capture_of_a_carrier": {"charge_before": 0, "captures": "hole", "zero_phonon_line_eV": 0.88, "relaxation_energy_eV": 0.13, "mean_phonon_energy_meV": 35, "huang_rhys_factor": 3.8, "classical_barrier_to_nonradiative_capture_eV": 1.07, "emission_peak_if_radiative_eV": 0.75, "emission_width_at_300_K_eV": 0.21}}, "measured": ["Measured on InP (F-43m): defect level below the conduction band 0.63 eV (for Ti, donor, Ti4+/Ti3+, DLTS).", "Measured on InP (F-43m): defect level below the conduction band 0.63 eV (for Ti, deep donor, Ti3+/Ti4+ transition).", "Measured on InP (F-43m): defect level below the conduction band 0.5 eV (for Ti, donor, Ti4+/Ti3+, photoconductivity under hydrostatic pressure).", "Measured on InP (F-43m): defect level below the conduction band 0.62 eV (for Ti, donor, Ti4+/Ti3+, temperature-dependent Hall effect).", "Measured on InP (F-43m): defect level below the conduction band 0.54 eV (for Ti, donor, Ti4+/Ti3+, DLTS)."], "structure": {"cell": {"a": 5.886}, "sites": [["In", "4a", 0, 0, 0], ["P", "4c", 0.25, 0.25, 0.25]], "relaxed_in": "r²SCAN+rVV10", "starting_structure": "a measured one from the Crystallography Open Database"}, "ground_state": {"method": "r²SCAN+rVV10", "program": "our DFT code", "energy_above_hull_meV_per_atom": 0, "magnetic_order": "none"}, "notes_on_the_results": {"notes": ["Aligned by the mean electrostatic potential, HSE06's valence-band top lies 0.23 eV below r²SCAN+rVV10's, and its conduction-band bottom 0.12 eV above r²SCAN+rVV10's, whose gap is 1.06 eV with the supercell's settings. Unless it is said below, a deep level stays put while those edges move, so its depth changes by that edge's shift.", "With r²SCAN+rVV10, VASP also relaxed the states that are stable or nearly so in a larger supercell, of 128 atoms whose images lie 16.6 Å apart, and corrected them likewise. That changed their energies by −0.02 eV at +1, +0.02 eV at 0, +0.02 eV at 0 with the electron trapped, +0.03 eV at 0 with the electron trapped in another way and +0.01 eV at −1. The results include those changes, while the structures, the relaxation that follows a capture and any other state's energy are the first cell's. Counting from the valence-band top, the first cell alone gave (+1/0) at 0.85 eV.", "No negative state was found to be stable in the gap (though the crossing (0/−1) lies only 0.07 eV inside the conduction band).", "At a charge of +1, it has 4 P at 2.42 Å, where In had 4 P at 2.55 Å. At a charge of 0, with one unpaired electron and 83% of the atoms' spin on one Ti, it has 4 P at 2.46 Å, where In had 4 P at 2.55 Å.", "At a charge of 0 the defect can capture a hole from the valence-band top, which frees 0.88 eV. The atoms then move, by 1.2 amu^½ Å in mass-weighted distance, and give 0.13 eV to phonons, so the emission peaks at 0.75 eV. Of that relaxation, 0.05 eV is the correction for the cell's size, mostly for the ions' polarisation beyond it. The motion and its forces are only those within the cell. By the forces that set off that motion, the phonons' mean energy is 35 meV, and so the Huang–Rhys factor is 3.8. That makes the band 0.16 eV wide at half its height in the cold, and 0.21 eV at 300 K. The two states' parabolas cross 1.1 eV up, which is the classical barrier to capture without light. Any error in HSE06's gap passes into these energies. Stiff modes rule the phonons' mean energy, so the Huang–Rhys factor is a lower bound. This isn't the light of a transition within Ti's own d or f shells, which wasn't calculated. In our tests in GaN, this method's emission peaks were 0.15 to 0.9 eV too low.", "With the Fermi level at the valence-band top, the formation energy is 5.98 eV at a charge of −2 and 8.78 eV at −3. By these runs those charges are never stable, and in a larger cell the defect may not keep them.", "The functionals r²SCAN+rVV10, HSE06 and DD-RSH-CAM agree that this defect can turn positive (a donor level), and that it is stable at a charge of +1 and 0. A level counts here however deep it is, and needn't dope the crystal. The one level that can be compared is (+1/0): r²SCAN+rVV10, HSE06 and DD-RSH-CAM put it 62%, 45% and 21% of the way up their gaps, and differ by 41% of the gap. These results aren't independent: each hybrid starts from r²SCAN+rVV10's structures and spins and tries no other charge, and r²SCAN+rVV10 takes HSE06's band edges.", "Across a series of dopants on In's site in this crystal, r²SCAN+rVV10, HSE06 and DD-RSH-CAM mostly agree on the trend of the levels that all three give as values. Among 12 dopants, 31 pairs of those levels have the same charges and lie at least 5% of the gap apart in some functional, and all three put 28 of these pairs in the same order. That leaves out any level that one of them doesn't settle, on which they may agree less. On whether a dopant can turn positive, negative, both or neither anywhere in the gap, they agree for 19 of the 21 whose stable charges all three give.", "The remaining notes are on the crystal's structure and ground state.", "At its size, the gap in r²SCAN+rVV10 is typically 20 to 40% too narrow, by our tests, and can be under half the real one."]}, "run_times": {"this_property": ["Our DFT code, r²SCAN single point, 2 runs (2 atoms): 2 s (6×6×6 k-mesh) and 3 s (9×9×9 k-mesh) on 4 vCPUs (Intel Xeon).", "Our DFT code, r²SCAN single point with band energies, 3 runs (2 atoms): from 4 s (7×7×7 k-mesh, bands at 4 k-points) to 7 s (6×6×6 k-mesh, bands at 45 k-points) on 4 vCPUs, summing to 17 s.", "Our DFT code, HSE06 single point with band energies (2 atoms, 7×7×7 k-mesh, bands at 2 k-points): 11 s on 16 vCPUs (AMD EPYC).", "Our DFT code, r²SCAN DFPT Γ-point phonons, permittivity and Born charges with their ground state (2 atoms, 432 k-points, 2,000-point k-mesh for the density and further k-points of its own for the field's response): 14 s on 4 vCPUs (AMD EPYC).", "pydefect, finite-size charge corrections, 37 runs: 1 to 4 s each on 4 vCPUs, summing to 82 s.", "Its runs, timed or not, include those on the perfect crystal, and any on an element, but not those behind its hull of competing phases."]}}